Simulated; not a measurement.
{"formula": "La4BiTe3", "space_group": "I4/mmm", "property": "plasma frequency and Fermi velocity", "method": {"name": "r²SCAN+rVV10", "program": "The DFT code and BoltzTraP2 26.3.1", "known_error": "In our tests on 28 metals, its plasma frequencies missed the measured ones by 13% in the median and were mostly too high, most of all in the magnets Fe and FeSn, at 1.7 and 2.6 times the measured."}, "notes": ["BoltzTraP2 interpolated the bands from 1221 irreducible k-points. The sums over the Fermi surface are at 300 K, without spin–orbit coupling. The plasma frequency is Drude's, unscreened. All electrons are taken to have one mean free path λ, which isn't calculated. Correlations that make electrons heavier are left out."], "values": {"plasma_frequency_eV": 4.15, "rms_fermi_velocity_1e5_m_per_s": 6.24, "resistivity_times_mean_free_path_1e-16_ohm_m2": 18.4, "lowest_plasma_frequency_eV": 3.73, "highest_plasma_frequency_eV": 4.35, "resistivity_times_mean_free_path_along_best_axis_1e-16_ohm_m2": 17.0, "resistivity_times_mean_free_path_along_worst_axis_1e-16_ohm_m2": 22.1}, "structure": {"cell": {"a": 6.505, "c": 13.002}, "sites": [["La", "4c", 0, 0.5, 0], ["La", "4e", 0, 0, 0.2503], ["Bi", "2a", 0, 0, 0], ["Te", "2b", 0, 0, 0.5], ["Te", "4d", 0, 0.5, 0.25]], "relaxed_in": "r²SCAN+rVV10", "starting_structure": "a calculated one from the Alexandria database"}, "ground_state": {"method": "r²SCAN+rVV10", "program": "dft", "energy_above_hull_meV_per_atom": 0, "magnetic_order": "none"}, "notes_on_the_results": {"notes": ["The plasma frequency is 4.35 eV in the ab plane and 3.73 along c, with a root mean square of 4.15. On their own k-mesh, these sums have 0.58 states per eV and atom at the Fermi level.", "The resistivity times λ is 17.0 × 10⁻¹⁶ Ω m² in the ab plane and 22.1 along c, with a harmonic mean of 18.4."]}, "run_times": {"this_property": ["r²SCAN+rVV10 single point with band energies (8 atoms, 200 k-points, bands at 30 k-points): 19 s on 4 vCPUs (AMD EPYC).", "r²SCAN+rVV10 single point with band energies, 8 runs (8 atoms, 200 k-points): from 11 s (bands at 84 k-points) to 47 s (bands at 1,221 k-points) on 16 vCPUs (AMD EPYC), summing to 3.5 min.", "BoltzTraP2, band interpolation and Boltzmann transport, 5 runs (8 atoms, 6 bands): from 7 s (180 irreducible k-points) to 15 s (1,221 irreducible k-points) on 4 vCPUs (Intel Xeon), summing to 47 s.", "Together these used 60 vCPU-minutes."]}}